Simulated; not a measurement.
{"formula": "Sc4Ru3Pt", "space_group": "R-3m", "property": "optical response and colour of a metal", "method": {"name": "r²SCAN", "program": "dft", "known_error": "In our tests on 21 metals, its reflectance near 633 nm missed the measured one by 4 percentage points in the median, but by 19 to 28 in copper, TiN and AuAl₂, and in an earlier test by 38 in VN."}, "notes": ["The spectrum is that of independent particles, without local fields or spin–orbit coupling. The free electrons' damping isn't calculated, but taken as 0.1 eV. The transitions between bands are smeared by 0.1 eV, and their lifetimes, which would smooth peaks and dips, are left out.", "A reflectance is a flat surface's at normal incidence, and the colour is that of its mirror reflection in daylight. They and ε are means over polarisations. The film is free-standing and has that mean ε, and the sunlight is AM1.5G. The sphere is far smaller than the wavelength, and a value for a range is a mean over photon energy. The dip is the lowest clear local minimum from 390 to 750 nm, and its place is only rough.", "The lowest plasmon is taken as the first energy at which ε₁ rises through zero with an ε₂ under 2, or under 5 if that zero is sharp. The strongest peak of energy loss can lie far higher. Over 8 eV ε₁ often grazes zero, so the plasmon can be many eV wide, and another zero could have counted. Its energy hasn't been tested against measurement."], "values": {"unscreened_plasma_energy_of_free_electrons_eV": 6.24, "least_unscreened_plasma_energy_over_polarisations_eV": 6.15, "polarisation_of_plasmon_and_onset": "none, as they are those of the mean ε", "lowest_plasmon_eV": 11.58, "interband_onset_eV": null, "reflectance_percent": {"450 nm": 37, "550 nm": 46, "633 nm": 48, "650 nm": 50}, "permittivity_at_633_nm": {"ε1": -0.89, "ε2": 13}, "dip_in_reflectance": {"wavelength_nm": 440, "reflectance_percent": 36}, "interband_ε2": {"0.5 eV": 30, "0.75 eV": 11, "1 eV": 16, "1.25 eV": 12, "1.5 eV": 15, "2 eV": 12, "3 eV": 11, "5 eV": 13}, "plasmonic_quality_−ε1/ε2_at_633_nm": 0.07, "colour_CIELAB": {"L*": 73, "a*": -2, "b*": 8, "C*": 8}, "sunlight_absorbed_by_an_opaque_piece_percent": 42, "daylight_through_a_10_nm_film_percent": 33, "width_of_hyperbolic_range_eV": 0.0, "absorption_of_a_small_sphere_in_water_um2_per_um3": {"400 to 700 nm": 16, "700 to 1350 nm": 7.6}, "mean_interband_ε2_from_800_to_2500_nm": 15}, "structure": {"cell": {"a": 4.541, "c": 22.181}, "sites": [["Sc", "6c", 0, 0, 0.1228], ["Sc", "6c", 0, 0, 0.3728], ["Ru", "3a", 0, 0, 0], ["Ru", "6c", 0, 0, 0.249], ["Pt", "3b", 0, 0, 0.5]], "relaxed_in": "r²SCAN", "starting_structure": "a calculated one from the Alexandria database"}, "ground_state": {"method": "r²SCAN", "program": "dft", "energy_above_hull_meV_per_atom": 0, "magnetic_order": "none"}, "notes_on_the_results": {"notes": ["The free electrons' plasma energy is 6.24 eV (6.3 across c and 6.2 along c). The mean ε₁ first rises through zero at 2.02 eV, but with an ε₂ of 13 that is too damped to count as a plasmon. The lowest zero that is sharp, or has little loss, is the plasmon at 11.58 eV.", "Up to 8 eV, the mean ε₂ of the transitions between bands has local peaks of 16 at 1.6 eV and 21 at 4.0 eV. It is already over 1 at 0.3 eV, the lowest energy that is looked at, so no onset is given. A clear window, in which it stays under 1 just above the plasmon, is looked for only where the plasmon lies under 5 eV.", "Between 0.5 and 5 eV, a small sphere of it in water absorbs with its most prominent peak at 2.60 eV, where its cross-section for each volume is 20 μm² per μm³ and ε is 2.1 + 10i for the polarisation that absorbs most. By 5 eV that cross-section has risen further, to 41. The sphere's plasmon needs ε₁ near −3.5 and a small ε₂.", "From 4.04 eV to 4.14 eV, ε₁ is negative for one polarisation and positive for another. But to count as hyperbolic it has to be larger in size than ε₂ in both, and no such range is 0.05 eV wide. Within that stretch it comes nearest at 4.08 eV, where ε is 0.99 + 20i across c and −0.87 + 20i along c."]}, "run_times": {"this_property": ["r²SCAN single point with independent-particle optics (8 atoms, 500 k-points, 80 empty bands, k·p interpolation between the k-points): 43 min on 4 vCPUs (AMD EPYC)."]}}